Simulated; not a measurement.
{"formula": "LiAc(CO3)2", "space_group": "C2/c", "property": "band gap", "method": {"name": "HSE06, without phonons or spin–orbit coupling, but for the values that name the coupling", "program": "dft"}, "notes": ["HSE06's band edges were sought on its k-mesh, at points where the ground state's bands lie at or near their edges, and where its own levels pointed to a narrower gap. So a place that symmetry doesn't fix is usually taken from those bands, and is only rough.", "The change that spin–orbit coupling makes to the gap is from HSE06 made self-consistent with it.", "Coordinates of k are in the reciprocal axes of the conventional cell."], "structure": {"cell": {"a": 10.487, "b": 8.003, "c": 7.026, "beta": 125.43}, "sites": [["Li", "4e", 0, 0.2482, 0.25], ["Ac", "4e", 0, 0.8037, 0.25], ["C", "8f", 0.2339, 0.4373, 0.6248], ["O", "8f", 0.1221, 0.091, 0.2003], ["O", "8f", 0.1275, 0.3283, 0.5583], ["O", "8f", 0.2043, 0.4224, 0.0189]], "relaxed_in": "r²SCAN", "starting_structure": "a guess, made by putting other elements into another crystal's structure, and relaxing or resizing it with learned potentials"}, "values": {"band_gap_eV": 7.19, "gap_type": "indirect", "valence_top_at": "near k = (0, 0.55, 0)", "conduction_bottom_at": "near k = (0.48, 0.03, −0.27)", "least_direct_gap_eV": 7.26, "least_direct_gap_at": "near k = (0.67, 0, −0.33)", "band_gap_with_spin_orbit_eV": 7.19, "least_direct_gap_with_spin_orbit_eV": 7.24}, "ground_state": {"method": "r²SCAN", "program": "dft", "energy_above_hull_meV_per_atom": 0, "band_gap_eV": 5.93, "band_gap_with_spin_orbit_eV": 5.92, "magnetic_order": "none"}, "notes_on_the_results": {"on_the_method": {"known_error": "In our tests on 19 crystals other than halides to which it gave over 6 eV, HSE06 missed the measured gap, mostly an edge of absorption, by 0.65 eV on average, and was usually too narrow."}}, "run_times": {"this_property": ["HSE06 single point with band energies, 2 runs (20 atoms): 12 s (18 k-points, bands at 3 k-points) and 31 s (3×3×3 k-mesh, bands at 8 k-points) on 16 vCPUs.", "HSE06+SOC single point with band energies (20 atoms, 18 k-points, bands at 3 k-points): 9.1 min on 32 vCPUs (Intel Xeon).", "Together these used 5.1 vCPU-hours."]}}